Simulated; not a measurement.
{"formula": "Ba2AsP", "space_group": "Cm", "property": "lattice thermal conductivity", "of": {"temperature_K": 600}, "method": {"name": "the phonons' Boltzmann equation with three-phonon, four-phonon and isotope scattering, and wave-like tunnelling between branches, on forces from r²SCAN+rVV10", "program": "The DFT code, phono3py 4.13 and FourPhonon 1.3, with our own scripts for the force constants", "known_error": "In our test of r²SCAN near 300 K on 7 crystals with such strongly damped phonons, it was typically a factor of 1.4 from the measured value, and mostly too low."}, "notes": ["As and P are ordered here on sites with like surroundings, over which a real sample may mix them at random. The conductivity is the ordered model's. Scattering by disorder is left out, so the disordered alloy's may be several times lower, above all where it mixes unlike masses.", "The conductivity is a mean over directions, for the perfect lattice as it is at 0 K, whether or not that survives to this temperature.", "The force constants were fitted to the forces in 250 randomly displaced supercells, without the long-range forces of Born charges, for which the crystal's gap in r²SCAN+rVV10 is too narrow.", "The strongest bonds set the cubic forces' share, which says little of a loosely held atom.", "The carriers' medians are weighted by the heat that each mode carries, and that of the free path needn't be the product of the other two. These medians follow whichever modes still carry the heat, so more scattering can raise them.", "Branches are counted from the lowest at each wavevector.", "The phonons' mesh has 3,570 wavevectors, and a listed mode's share of the heat is that of all its equivalent wavevectors together. The modes nearest Γ also stand for the longer waves that the mesh misses, so their shares, and those of the lowest frequencies, depend on the mesh.", "Tunnelling between branches is in the conductivity, and is left out of the shares of the heat and of the medians.", "An element's sites are numbered in the order in which the structure lists them.", "Wavevectors q are in the reciprocal axes of the conventional cell."], "caution": "Some of these results are doubtful; see the notes after them.", "structure": {"cell": {"a": 11.347, "b": 4.523, "c": 5.01, "beta": 98.75}, "sites": [["Ba", "2a", 0, 0, 0], ["Ba", "2a", 0.2546, 0, 0.4571], ["As", "2a", 0.543, 0, 0.5574], ["P", "2a", 0.7149, 0, 0.8945]], "relaxed_in": "r²SCAN+rVV10", "starting_structure": "a calculated one from the Alexandria database"}, "values": {"conductivity_W_per_m_K": 1.4, "conductivity_by_axis_W_per_m_K": {"a": 1.6, "b": 1.5, "c": 1.0}, "principal_conductivities_W_per_m_K": [1.0, 1.5, 1.7], "isotopically_pure_conductivity_W_per_m_K": 1.4, "conductivity_in_100_nm_grains_W_per_m_K": 1.1, "conductivity_by_axis_within_one_100_nm_grain_W_per_m_K": {"a": 1.3, "b": 1.3, "c": 0.8}, "frequency_below_which_heat_is_carried_in_100_nm_grains_cm-1": {"50%": 47, "90%": 103}, "percent_of_heat_by_the_lowest_three_branches_in_100_nm_grains": 76, "lattice_thermal_diffusivity_mm2_per_s": 1.1, "isochoric_heat_capacity_MJ_per_m3_K": 1.29, "heat_carriers": {"median_free_path_nm": 12, "median_speed_km_per_s": 2.0, "median_lifetime_ps": 5.1, "percent_of_heat_capacity_that_carries_half_the_heat": 2.1}, "frequency_below_which_heat_is_carried_cm-1": {"50%": 42, "90%": 98}, "percent_of_heat_by_frequency_cm-1": {"0 to 20": 16, "20 to 40": 30, "40 to 60": 26, "60 to 80": 11, "80 to 100": 7, "100 to 120": 5, "over 120": 5}, "percent_of_heat_by_branch": {"1": 21, "2": 34, "3": 25, "4": 5, "5": 5, "6": 5, "7 to 12": 5}, "modes_that_carry_the_most_heat": [{"branch": 2, "at": "q = (1/7, 0, 0)", "equivalent_wavevectors": 2, "frequency_cm-1": 8, "speed_km_per_s": 2.3, "lifetime_ps": 140, "percent_of_heat": 1.9}, {"branch": 3, "at": "q = (1/7, 0, −1/15)", "equivalent_wavevectors": 2, "frequency_cm-1": 21, "speed_km_per_s": 3.5, "lifetime_ps": 45, "percent_of_heat": 1.4}, {"branch": 2, "at": "q = (0, 0, 1/15)", "equivalent_wavevectors": 2, "frequency_cm-1": 10, "speed_km_per_s": 2.5, "lifetime_ps": 82, "percent_of_heat": 1.4}, {"branch": 3, "at": "q = (0, 1/17, 0)", "equivalent_wavevectors": 2, "frequency_cm-1": 16, "speed_km_per_s": 3.6, "lifetime_ps": 39, "percent_of_heat": 1.4}, {"branch": 2, "at": "q = (0, 1/17, 1/15)", "equivalent_wavevectors": 4, "frequency_cm-1": 13, "speed_km_per_s": 2.9, "lifetime_ps": 31, "percent_of_heat": 1.3}, {"branch": 3, "at": "q = (1/7, 1/17, 0)", "equivalent_wavevectors": 4, "frequency_cm-1": 21, "speed_km_per_s": 3.7, "lifetime_ps": 19, "percent_of_heat": 1.2}, {"branch": 3, "at": "q = (0, 0, 1/15)", "equivalent_wavevectors": 2, "frequency_cm-1": 15, "speed_km_per_s": 3.3, "lifetime_ps": 38, "percent_of_heat": 1.2}, {"branch": 1, "at": "q = (0, 1/17, 1/15)", "equivalent_wavevectors": 4, "frequency_cm-1": 11, "speed_km_per_s": 1.8, "lifetime_ps": 74, "percent_of_heat": 1.1}], "heat_capacity_weighted_anharmonic_linewidth_percent_of_frequency": 4.9, "cubic_forces_at_classical_thermal_displacements_percent_of_harmonic": 30, "four_phonon_percent_of_heat_carrying_phonons_scattering": 14, "tunnelling_percent_of_conductivity": 7}, "ground_state": {"method": "r²SCAN+rVV10", "program": "dft", "energy_above_hull_meV_per_atom": 64, "magnetic_order": "none"}, "notes_on_the_results": {"notes": ["The direction of the lowest principal value lies 11° from c.", "The conductivity would be 16% higher without four-phonon scattering, and 2% lower in the relaxation-time approximation.", "Our own correction for the longest sound waves, which phono3py's mesh samples poorly, gives 7% of the conductivity.", "The grains' walls are taken to scatter every phonon. The conductivity in grains includes 0.10 W/(m K) of tunnelling, which was calculated again with the walls' scattering added to the modes' widths. The values by axis within one grain include tunnelling.", "Tunnelling isn't calculated again for the mean values without four-phonon scattering and with one isotope of each element, but is held at 0.10 W/(m K).", "By the fitted force constants, the lowest optical mode at Γ is 73 cm⁻¹, moving the atoms mostly along b, with 89% of its kinetic energy on Ba (51% on Ba2 and 38% on Ba1); and the lowest mode of the waves that double the cell, at the zone-boundary point q = (1, 0, 0), is 37 cm⁻¹, moving the atoms mostly along b, with 66% of its kinetic energy on Ba (33% on Ba2 and 32% on Ba1) and 26% on As. Under 40 cm⁻¹ the fit can be off by tens of cm⁻¹, and can hide a weak instability. A mode can be low because its atoms are heavy, so these shares needn't show which atom is held most loosely.", "At 600 K its phonons are strongly damped. Heat then also shifts their frequencies, which is left out, and can change the value by a third or more.", "A separate calculation of its harmonic spectrum, by frozen waves, found no imaginary mode at its own wavevectors.", "The remaining notes are on the crystal's structure and ground state.", "In r²SCAN+rVV10, a gap as narrow as this crystal's is often half the real one, or less."]}, "run_times": {"this_property": ["Drawing of randomly displaced supercells: 2 s on 4 vCPUs (AMD EPYC).", "r²SCAN+rVV10 single point, 254 runs: from 5 s (16 atoms, 36 k-points) to 51 s (32 atoms, 48 k-points) on 16 vCPUs, summing to 71 min.", "phono3py and FourPhonon, phonon Boltzmann transport with three-phonon scattering and randomly sampled four-phonon processes, after a fit of force constants to given forces (4 atoms, 3,570 three-phonon q-points): 6.4 min on 16 vCPUs (AMD EPYC).", "Together these used 21 vCPU-hours."]}}